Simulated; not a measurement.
{"formula": "CaPt2AlGe", "space_group": "P4/nmm", "property": "relaxed structure and formation energy", "method": {"name": "r²SCAN", "program": "our DFT code", "known_error": "On alloys and other crystals with few anions or none in our tests, it missed measured formation enthalpies by 0.05 eV per atom and volumes by 1.5% on average. Its competing phases and elements may have used any of our builds. Put on one zero, their energies agreed within 0.13 meV per atom in nine of ten, but about one magnetic run in fifty ended in another state."}, "notes": ["A learned potential took the relaxation's first steps, and DFT finished it. No distortion of lower symmetry was looked for, except any that an order of spins or orbitals brings, so the crystal may be unstable against one.", "The values with spin–orbit coupling rest on a further run, with no atom moved. All the others leave it out. In our tests on six compounds, our DFT code and VASP differed by 0.01 eV per atom on average in the coupling's effect on the formation energy.", "The hull is built from a list of measured and predicted phases of these elements, in the same method. Most of those were relaxed by a learned potential and then loosely by DFT, which in a few left the potential's cell as it was.", "In our tests the cohesive energies of 22 transition metals missed by 0.4 eV per atom on average, and a compound carries its elements' errors in proportion.", "The states at the Fermi level are averaged over about 0.1 eV.", "A label such as Pt1 counts that element's sites, in the structure's order.", "The formation energy is relative to fcc Ca, fcc Pt, fcc Al and diamond Ge.", "Our list of phases has no other structure of this formula, so none was compared."], "structure": {"origin_choice": 2, "cell": {"a": 4.137, "c": 10.807}, "sites": [["Ca", "2c", 0.25, 0.25, 0.2464], ["Pt", "2a", 0.75, 0.25, 0], ["Pt", "2c", 0.25, 0.25, 0.6349], ["Al", "2b", 0.75, 0.25, 0.5], ["Ge", "2c", 0.25, 0.25, 0.8654]], "relaxed_in": "r²SCAN", "before_relaxation": {"source": "a calculated one from the Open Quantum Materials Database", "space_group": "P4/nmm", "origin_choice": 2, "cell": {"a": 4.185, "c": 10.821}, "sites": [["Ca", "2c", 0.25, 0.25, 0.2467], ["Pt", "2a", 0.75, 0.25, 0], ["Pt", "2c", 0.25, 0.25, 0.6342], ["Al", "2b", 0.75, 0.25, 0.5], ["Ge", "2c", 0.25, 0.25, 0.8657]]}}, "values": {"formation_energy_eV_per_atom": -0.991, "energy_above_hull_meV_per_atom": 41, "cohesive_energy_eV_per_atom": 5.17, "band_gap_eV": 0.0, "states_at_fermi_level_per_eV_per_atom": 0.56, "unenhanced_sommerfeld_coefficient_mJ_per_K2_per_mol_of_atoms": 1.31, "density_g_per_cm3": 9.51, "volume_Å3_per_atom": 18.5, "magnetic_order": "none", "formation_energy_with_spin_orbit_eV_per_atom": -0.974, "band_gap_with_spin_orbit_eV": 0.0, "states_at_fermi_level_with_spin_orbit_per_eV_per_atom": 0.56, "dimensions_of_bonding": 3, "is_polar": false, "nearest_neighbours_Å": {"Pt–Ge": 2.49, "Pt–Al": 2.53, "Ca–Ge": 3.17}, "neighbours": {"Ca": "4 Ge at 3.17 Å, 8 Pt (4 at 3.19 and 4 at 3.37 Å) and 4 Al at 3.43 Å", "Pt1": "4 Ge at 2.53 Å, 4 Pt at 2.93 Å and 4 Ca at 3.37 Å", "Pt2": "1 Ge at 2.49 Å, 4 Al at 2.53 Å and 4 Ca at 3.19 Å", "Al": "4 Pt at 2.53 Å, 4 Al at 2.93 Å and 4 Ca at 3.43 Å [distorted cuboctahedron]", "Ge": "5 Pt (1 at 2.49 and 4 at 2.53 Å) and 4 Ca at 3.17 Å"}, "lowest_mixture_of_other_formulas": [{"formula": "CaPtGe", "space_group": "Pnma", "share_of_atoms": 0.6, "formation_energy_eV_per_atom": -0.979, "structure_is_from": "the Materials Project"}, {"formula": "PtAl", "space_group": "P2_13", "share_of_atoms": 0.4, "formation_energy_eV_per_atom": -1.11, "structure_is_from": "the Materials Project"}], "energy_above_that_mixture_meV_per_atom": 41}, "notes_on_the_results": {"notes": ["No lower state came from starting with parallel or opposed spins. The first, coarse run had moments, which died in the relaxation."]}, "run_times": {"relaxation_and_ground_state": ["The learned potential PET-MAD, first guess at the structure, which DFT may not use (10 atoms): 14 s on 4 vCPUs (AMD EPYC).", "Our DFT code, r²SCAN single point, 9 runs (10 atoms): from 8 s (200 k-points, light settings) to 22 s (196 k-points, spin-polarised, light settings) on 4 vCPUs (AMD EPYC), summing to 2.0 min.", "Our DFT code, r²SCAN single point, 3 runs (20 atoms, spin-polarised, light settings): from 15 s (100 k-points) to 16 s (98 k-points) on 16 vCPUs (AMD EPYC), summing to 46 s.", "Our DFT code, r²SCAN relaxation, 3 runs (10 atoms): from 14 s (486 k-points, 4 steps) to 16 s (196 k-points, spin-polarised, 6 steps) on 16 vCPUs (AMD EPYC), summing to 45 s.", "Our DFT code, r²SCAN single point with band energies (10 atoms, 256 k-points, bands at 126 k-points): 11 s on 16 vCPUs (AMD EPYC).", "Our DFT code, r²SCAN single point with density of states (10 atoms, 147 k-points, 1,176-point k-mesh for the density of states): 15 s on 4 vCPUs (AMD EPYC).", "Our DFT code, r²SCAN+SOC single point with density of states (10 atoms, 147 k-points, 1,176-point k-mesh for the density of states): 25 s on 16 vCPUs (AMD EPYC).", "Together these used 44 vCPU-minutes."]}}